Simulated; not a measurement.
{"formula": "BiInGeO5", "space_group": "C2/c", "property": "infrared spectrum", "method": {"name": "r²SCAN, from the harmonic vibrations at Γ and the Born charges", "program": "dft", "known_error": "In our tests of r²SCAN on 200 measured infrared and Raman lines of 41 crystals, half of the frequencies were within 1.6% and nine in ten within 7%, soft ones worst, but no intensity was compared with a measurement."}, "notes": ["By symmetry, the optical modes are 9Ag + 12Bg, seen in Raman spectra alone; and 11Au + 13Bu, seen in infrared spectra alone.", "Only a few kinds of bond are examined in naming a mode's motion, so it may also stretch others.", "The lines are at their harmonic, transverse frequencies, and a negative one is imaginary. Stability away from Γ wasn't calculated. Intensities are areas, averaged over directions and for a mole of the formula as it's written. A relative one has the largest as 100, and is null where symmetry forbids the line. Brackets give the direction of the field that is absorbed. Only the main shares of the kinetic energy are given.", "The values leave out spin–orbit coupling.", "The remaining notes are on the crystal's structure and ground state.", "With spin–orbit coupling a gap in r²SCAN is usually too narrow, so it needn't be nearer the real one than the gap without."], "caution": "Some of these results are doubtful; see the notes after them.", "values": {"infrared_active_lines": 24, "strongest_line_cm-1": null, "as_calculated_for_the_unstable_structure": {"strongest_line_cm-1": 632, "its_intensity_km_per_mol": 903, "total_intensity_km_per_mol": 6216, "highest_polar_longitudinal_frequency_cm-1": 793, "lines": [{"frequency_cm-1": -82, "symmetry": "Bg", "relative_intensity": null, "raman_active": true, "kinetic_energy": "O 68%, Bi 30%", "motion": "turns GeO₄ groups"}, {"frequency_cm-1": -77, "symmetry": "Bu (⊥ b)", "relative_intensity": 47, "raman_active": false, "kinetic_energy": "Bi 50%, O 29%"}, {"frequency_cm-1": -34, "symmetry": "Bg", "relative_intensity": null, "raman_active": true, "kinetic_energy": "Bi 69%, O 29%"}, {"frequency_cm-1": 51, "symmetry": "Bu (⊥ b)", "relative_intensity": 12, "raman_active": false, "kinetic_energy": "In 46%, Bi 34%"}, {"frequency_cm-1": 53, "symmetry": "Au (∥ b)", "relative_intensity": 23, "raman_active": false, "kinetic_energy": "O 35%, Bi 28%, In 27%"}, {"frequency_cm-1": 84, "symmetry": "Bg", "relative_intensity": null, "raman_active": true, "kinetic_energy": "Bi 38%, O 36%, Ge 25%"}, {"frequency_cm-1": 104, "symmetry": "Ag", "relative_intensity": null, "raman_active": true, "kinetic_energy": "Bi 85%"}, {"frequency_cm-1": 117, "symmetry": "Bg", "relative_intensity": null, "raman_active": true, "kinetic_energy": "Bi 54%, O 34%"}, {"frequency_cm-1": 137, "symmetry": "Bu (⊥ b)", "relative_intensity": 8, "raman_active": false, "kinetic_energy": "O 47%, In 41%"}, {"frequency_cm-1": 144, "symmetry": "Bu (⊥ b)", "relative_intensity": 20, "raman_active": false, "kinetic_energy": "In 54%, O 30%"}, {"frequency_cm-1": 145, "symmetry": "Ag", "relative_intensity": null, "raman_active": true, "kinetic_energy": "O 49%, Ge 42%", "motion": "shifts GeO₄ groups"}, {"frequency_cm-1": 148, "symmetry": "Au (∥ b)", "relative_intensity": 4, "raman_active": false, "kinetic_energy": "In 74%"}, {"frequency_cm-1": 173, "symmetry": "Au (∥ b)", "relative_intensity": 51, "raman_active": false, "kinetic_energy": "In 62%, O 35%"}, {"frequency_cm-1": 177, "symmetry": "Bu (⊥ b)", "relative_intensity": 3, "raman_active": false, "kinetic_energy": "O 58%, Ge 19%, In 18%"}, {"frequency_cm-1": 191, "symmetry": "Bg", "relative_intensity": null, "raman_active": true, "kinetic_energy": "Ge 58%, O 38%", "motion": "shifts GeO₄ groups"}, {"frequency_cm-1": 195, "symmetry": "Bu (⊥ b)", "relative_intensity": 42, "raman_active": false, "kinetic_energy": "O 75%, In 24%"}, {"frequency_cm-1": 214, "symmetry": "Bg", "relative_intensity": null, "raman_active": true, "kinetic_energy": "O 67%, Ge 32%"}, {"frequency_cm-1": 217, "symmetry": "Bu (⊥ b)", "relative_intensity": 10, "raman_active": false, "kinetic_energy": "In 39%, O 30%, Ge 27%"}, {"frequency_cm-1": 229, "symmetry": "Au (∥ b)", "relative_intensity": 2, "raman_active": false, "kinetic_energy": "O 66%, Ge 20%"}, {"frequency_cm-1": 238, "symmetry": "Bu (⊥ b)", "relative_intensity": 26, "raman_active": false, "kinetic_energy": "O 75%, Ge 21%"}, {"frequency_cm-1": 270, "symmetry": "Ag", "relative_intensity": null, "raman_active": true, "kinetic_energy": "O 82%, Ge 18%", "motion": "turns GeO₄ groups"}, {"frequency_cm-1": 272, "symmetry": "Bg", "relative_intensity": null, "raman_active": true, "kinetic_energy": "O 98%", "motion": "turns GeO₄ groups"}, {"frequency_cm-1": 275, "symmetry": "Au (∥ b)", "relative_intensity": 1, "raman_active": false, "kinetic_energy": "In 80%"}, {"frequency_cm-1": 289, "symmetry": "Ag", "relative_intensity": null, "raman_active": true, "kinetic_energy": "O 95%", "motion": "bends GeO₄ groups"}, {"frequency_cm-1": 314, "symmetry": "Au (∥ b)", "relative_intensity": 18, "raman_active": false, "kinetic_energy": "O 69%, Ge 21%", "motion": "bends GeO₄ groups"}, {"frequency_cm-1": 358, "symmetry": "Bu (⊥ b)", "relative_intensity": 37, "raman_active": false, "kinetic_energy": "O 79%, Ge 17%"}, {"frequency_cm-1": 359, "symmetry": "Ag", "relative_intensity": null, "raman_active": true, "kinetic_energy": "O 94%", "motion": "bends GeO₄ groups"}, {"frequency_cm-1": 368, "symmetry": "Au (∥ b)", "relative_intensity": 18, "raman_active": false, "kinetic_energy": "O 84%", "motion": "bends GeO₄ groups"}, {"frequency_cm-1": 384, "symmetry": "Bg", "relative_intensity": null, "raman_active": true, "kinetic_energy": "O 77%, Ge 21%", "motion": "bends GeO₄ groups"}, {"frequency_cm-1": 390, "symmetry": "Bu (⊥ b)", "relative_intensity": 63, "raman_active": false, "kinetic_energy": "O 67%, Ge 27%", "motion": "bends GeO₄ groups"}, {"frequency_cm-1": 397, "symmetry": "Ag", "relative_intensity": null, "raman_active": true, "kinetic_energy": "O 92%", "motion": "bends GeO₄ groups"}, {"frequency_cm-1": 404, "symmetry": "Au (∥ b)", "relative_intensity": 12, "raman_active": false, "kinetic_energy": "O 98%", "motion": "bends GeO₄ groups"}, {"frequency_cm-1": 405, "symmetry": "Bg", "relative_intensity": null, "raman_active": true, "kinetic_energy": "O 86%", "motion": "bends GeO₄ groups"}, {"frequency_cm-1": 569, "symmetry": "Ag", "relative_intensity": null, "raman_active": true, "kinetic_energy": "O 95%", "motion": "stretches Bi–O"}, {"frequency_cm-1": 585, "symmetry": "Au (∥ b)", "relative_intensity": 82, "raman_active": false, "kinetic_energy": "O 93%", "motion": "stretches Bi–O"}, {"frequency_cm-1": 608, "symmetry": "Bg", "relative_intensity": null, "raman_active": true, "kinetic_energy": "O 91%", "motion": "stretches In–O"}, {"frequency_cm-1": 632, "symmetry": "Bu (⊥ b)", "relative_intensity": 100, "raman_active": false, "kinetic_energy": "O 86%", "motion": "stretches Ge–O antisymmetrically"}, {"frequency_cm-1": 676, "symmetry": "Bg", "relative_intensity": null, "raman_active": true, "kinetic_energy": "O 89%", "motion": "stretches Ge–O antisymmetrically"}, {"frequency_cm-1": 681, "symmetry": "Au (∥ b)", "relative_intensity": 36, "raman_active": false, "kinetic_energy": "O 87%", "motion": "stretches Ge–O antisymmetrically"}, {"frequency_cm-1": 690, "symmetry": "Ag", "relative_intensity": null, "raman_active": true, "kinetic_energy": "O 88%", "motion": "stretches Ge–O antisymmetrically"}, {"frequency_cm-1": 705, "symmetry": "Bu (⊥ b)", "relative_intensity": 22, "raman_active": false, "kinetic_energy": "O 90%", "motion": "stretches In–O"}, {"frequency_cm-1": 750, "symmetry": "Bu (⊥ b)", "relative_intensity": 42, "raman_active": false, "kinetic_energy": "O 85%, Ge 15%", "motion": "stretches Ge–O antisymmetrically"}, {"frequency_cm-1": 776, "symmetry": "Ag", "relative_intensity": null, "raman_active": true, "kinetic_energy": "O 98%", "motion": "stretches Ge–O"}, {"frequency_cm-1": 776, "symmetry": "Bg", "relative_intensity": null, "raman_active": true, "kinetic_energy": "O 87%", "motion": "stretches Ge–O antisymmetrically"}, {"frequency_cm-1": 779, "symmetry": "Au (∥ b)", "relative_intensity": 8, "raman_active": false, "kinetic_energy": "O 96%", "motion": "stretches Ge–O"}]}}, "structure": {"cell": {"a": 6.829, "b": 9.522, "c": 7.223, "beta": 112.88}, "sites": [["Bi", "4e", 0, 0.3184, 0.25], ["In", "4a", 0, 0, 0], ["Ge", "4e", 0, 0.6741, 0.25], ["O", "4e", 0, 0.0971, 0.25], ["O", "8f", 0.1184, 0.2183, 0.6192], ["O", "8f", 0.177, 0.4317, 0.9387]], "relaxed_in": "r²SCAN", "starting_structure": "a calculated one from the Alexandria database"}, "ground_state": {"method": "r²SCAN", "program": "dft", "energy_above_hull_meV_per_atom": 50, "magnetic_order": "none"}, "notes_on_the_results": {"notes": ["The second strongest line, at 585 cm⁻¹, is 82% as strong as the strongest, so a small error could make them change places. No line or strength counts as a value, since the structure is unstable.", "The Born charges, as means over directions and each element's atoms, are 4.65 for Bi, 3.50 for In, 3.36 for Ge and −2.30 for O. A line's dipole needn't follow from the mean Born charges, since their principal values run from 2.79 to 4.00 for In and from −3.25 to −1.35 for O.", "An imaginary frequency means that in r²SCAN the crystal would distort along that vibration. Moving the atoms along the vibration at 82i cm⁻¹ would lower the space group to P-1.", "The remaining notes are on the crystal's structure and ground state.", "Without spin–orbit coupling, a wide gap in r²SCAN of an oxide of Bi is typically within about 10% of the measured edge of absorption."]}, "run_times": {"this_property": ["r²SCAN DFPT Γ-point phonons, permittivity and Born charges with their ground state (16 atoms, 45 k-points, further k-points of its own for the field's response): 41 s on 16 vCPUs (Intel Xeon)."]}}